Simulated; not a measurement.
{"material": "ScGa₃ on GaN(0001)", "family": "contacts to nitride semiconductors", "design": {"semiconductor": "GaN", "face": "(0001)", "contact": "ScGa3"}, "name": "ScGa₃ on GaN(0001)", "semiconductor": "GaN", "semiconductor_face": "(0001)", "contact": "ScGa3", "contact_structure": "relaxed from COD 1523115", "contact_space_group": "Pm-3m", "spin": "none, so any magnetic order is left out", "terminating_element": null, "segregated_element": null, "method": "Periodic cells of alternating semiconductor and contact, each with two interfaces and its own orientation of the contact, which takes the strain. The learned potential PET-MAD chose each cell's endings and arrangement. Our DFT code then relaxed all but the semiconductor's middle in r²SCAN (PAW, 480 eV). A barrier joins r²SCAN's Fermi level to the bulk's HSE06 band edges through the electrostatic potential in that middle, with spin–orbit coupling in the valence edge. It is the named face's, and the interface energy is the mean of that face's and the opposite one's. The interface energy is against the bulk semiconductor and the strained contact, whose strain energy is the learned potential's, at the chemical potentials given, which are in the middle of any range that is left free, and against the pure element for any added atoms. That with no reservoir has each cell at the potentials that favour it least, of those that the two crystals allow. A relaxation has settled once its forces are under 0.12 eV/Å and the next step promises under 0.03 eV, or once they are under 0.35 eV/Å and two steps have gained under 0.03 eV.", "check_against_measurements": {"summary": "This method failed its comparison with measurements on such contacts. Against published electron barriers of 13 contacts on GaN and AlN, it was 1.16 eV off (root mean square), though studies of n-type and p-type layers differ by more than that among themselves. Within one study, the difference between two contacts was 1.00 eV off, which is worse than the 0.42 eV of predicting none. AlGaN₂, BN, most compounds and interface energies are unchecked. That comparison came before the search was made to favour stoichiometric faces, and a rerun of most of its cases was still worse than predicting none. The calculated gaps of GaN and AlN are 3.15 and 5.61 eV, against a measured 3.43 (Liu et al., MRS Proceedings) and 6.02 (Physical Review B 82, 075208, 2010). So these values are this method's, and aren't known to be a real contact's.", "properties": {}}, "notes": ["with one cell, the barrier is that of the arrangement found, and another search could give a different one", "on this polar face the barrier is rough, as the potential's slope in the semiconductor's middle is followed in a straight line to the face", "every interface is clean and at 0 K; the search lets the outer 3 to 4 Å of each crystal mix, which for a reactive metal can take up most or all of the contact, as that may be only 11 Å thick", "the search is short and can miss the lowest arrangement, and the barriers have no image lowering or band bending", "the k-mesh is shifted to leave out the zone's centre, so states at a band's very edge aren't sampled; a negative barrier means that the Fermi level lies in the band, and its size is rough", "VASP supplied the band edges' small steps from the k-mesh to the true extrema, and the spin–orbit shift", "in choosing the cells, any more or less N than a stoichiometric face has was priced at whichever end of the semiconductor's range of chemical potentials favours it least", "the search could add or remove outer atoms, so the element that meets the contact needn't be the one that usually ends this face"], "electron_barrier_eV": 0.91, "hole_barrier_eV": 2.24, "hse06_band_gap_eV": 3.15, "interface_energy_J_per_m2": 0.24, "interface_energy_with_no_reservoir_J_per_m2": 1.19, "values_are": "means over the cells", "cells_without_a_result": 0, "barrier_standard_error_eV": 0.27, "barrier_standard_error_is": "from the 0.27 eV by which such a contact's cells usually scatter", "chemical_potentials_against_the_elements_eV": {"Ga": -0.35, "N": -0.96, "Sc": -1.04}, "cells": [{"contact_face": "(111)", "contact_strains_percent": [-4.1, -4.1], "area_angstrom2": 26.4, "formula": "Ga39N27Sc7", "electron_barrier_eV": 0.91, "hole_barrier_eV": 2.24, "interface_energy_J_per_m2": 0.24, "rough_electron_barrier_at_the_opposite_face_eV": 1.27, "k_mesh": [6, 6, 1], "largest_force_eV_per_angstrom": 0.08, "relaxation_settled": true, "thickest_mixed_layer_angstrom": 0.0, "contact_atoms": 22, "contact_atoms_over_3.6_angstrom_from_the_semiconductors": 13, "structure_from_the_learned_potential": {"lattice_angstrom": [[0.0, 5.523, 0.0], [-4.783, -2.761, 0.0], [-1.406, -2.74, 35.88]], "species": ["Ga", "Ga", "Ga", "Sc", "Sc", "Sc", "Ga", "N", "N", "N", "Ga", "Ga", "Ga", "N", "N", "N", "Ga", "Ga", "Ga", "N", "N", "N", "Ga", "Ga", "Ga", "N", "N", "N", "Ga", "Ga", "Ga", "N", "N", "N", "Ga", "Ga", "Ga", "N", "N", "N", "Ga", "Ga", "Ga", "N", "N", "N", "Ga", "Ga", "Ga", "Ga", "N", "N", "N", "Ga", "Ga", "N", "N", "Sc", "Ga", "Ga", "N", "Sc", "Ga", "Ga", "Ga", "Ga", "Ga", "Sc", "Ga", "Ga", "Ga", "Sc", "Ga"], "cartesian_positions_angstrom": [[-2.409, 1.382, -15.331], [-2.4, 4.131, -15.341], [-0.006, 2.76, -15.321], [-0.019, -0.001, -15.057], [-1.599, 2.758, -12.899], [-3.192, -0.003, -12.888], [-4.772, 2.752, -12.437], [-1.59, 2.761, -10.78], [-3.184, 0.001, -10.776], [0.004, 5.522, -10.522], [0.003, 1.876, -10.043], [-1.621, 4.583, -10.042], [-3.152, 1.824, -10.04], [0.002, 1.86, -8.103], [-1.605, 4.594, -8.102], [-3.17, 1.832, -8.102], [-4.779, 2.763, -7.48], [-3.185, 0.0, -7.444], [-1.592, 2.763, -7.443], [-3.187, -0.0, -5.504], [0.002, 0.0, -5.525], [-1.593, 2.762, -5.503], [0.002, 1.838, -4.865], [-1.589, -0.918, -4.865], [-3.19, 1.843, -4.865], [0.0, 1.841, -2.917], [-1.594, -0.92, -2.917], [-3.188, 1.841, -2.917], [-3.188, 0.0, -2.277], [0.0, 0.0, -2.277], [-1.594, 2.761, -2.277], [-3.188, 0.0, -0.32], [0.0, 0.0, -0.32], [-1.594, 2.761, -0.32], [0.0, 1.841, 0.32], [-1.594, -0.92, 0.32], [-3.188, 1.841, 0.32], [0.0, 1.841, 2.277], [-1.594, -0.92, 2.277], [-3.188, 1.841, 2.277], [-3.188, 0.0, 2.917], [0.0, 0.0, 2.917], [-1.594, 2.761, 2.917], [-3.188, 0.002, 4.882], [0.001, -0.001, 4.882], [-1.595, 2.76, 4.874], [-0.003, 1.843, 5.496], [-1.594, -0.925, 5.496], [-3.185, 1.844, 5.509], [-1.584, 2.767, 8.117], [-1.595, -0.932, 7.458], [-0.01, 1.845, 7.458], [-3.181, 1.846, 7.49], [-3.189, -0.014, 8.07], [-0.013, 0.007, 8.072], [-0.07, 0.037, 10.017], [-3.194, -0.074, 10.012], [-3.237, 1.817, 10.799], [-4.758, -0.942, 10.715], [-1.605, -0.886, 10.71], [-1.539, 2.794, 10.148], [-1.389, 2.85, 13.384], [-3.848, -1.345, 13.215], [-1.508, 0.065, 13.197], [-3.788, 1.48, 13.522], [-0.621, 4.175, 15.733], [-2.969, 2.776, 15.772], [-3.014, 0.006, 15.876], [-0.595, 1.361, 15.678], [-2.213, 1.424, 18.259], [0.142, 2.784, 18.253], [0.168, 5.546, 18.077], [-2.223, 4.177, 18.301]]}, "structure_relaxed_in_r2scan": {"lattice_angstrom": [[0.0, 5.523, 0.0], [-4.783, -2.761, 0.0], [-1.419, -2.796, 35.849]], "species": ["Ga", "Ga", "Ga", "Sc", "Sc", "Sc", "Ga", "N", "N", "N", "Ga", "Ga", "Ga", "N", "N", "N", "Ga", "Ga", "Ga", "N", "N", "N", "Ga", "Ga", "Ga", "N", "N", "N", "Ga", "Ga", "Ga", "N", "N", "N", "Ga", "Ga", "Ga", "N", "N", "N", "Ga", "Ga", "Ga", "N", "N", "N", "Ga", "Ga", "Ga", "Ga", "N", "N", "N", "Ga", "Ga", "N", "N", "Sc", "Ga", "Ga", "N", "Sc", "Ga", "Ga", "Ga", "Ga", "Ga", "Sc", "Ga", "Ga", "Ga", "Sc", "Ga"], "cartesian_positions_angstrom": [[-2.408, 1.408, -15.266], [-2.389, 4.122, -15.305], [-0.022, 2.778, -15.273], [-0.022, 0.018, -15.052], [-1.595, 2.768, -12.875], [-3.2, -0.022, -12.88], [-4.778, 2.772, -12.461], [-1.595, 2.756, -10.757], [-3.19, -0.006, -10.762], [-0.001, 5.517, -10.53], [-0.001, 1.867, -10.053], [-1.622, 4.582, -10.054], [-3.162, 1.82, -10.055], [-0.0, 1.853, -8.092], [-1.61, 4.59, -8.092], [-3.175, 1.829, -8.093], [-4.783, 2.757, -7.489], [-3.189, -0.003, -7.45], [-1.595, 2.758, -7.451], [-3.189, -0.002, -5.497], [-0.0, -0.002, -5.52], [-1.594, 2.759, -5.498], [-0.0, 1.836, -4.874], [-1.591, -0.921, -4.874], [-3.192, 1.841, -4.873], [0.0, 1.841, -2.917], [-1.594, -0.92, -2.917], [-3.188, 1.841, -2.917], [-3.188, 0.0, -2.277], [0.0, 0.0, -2.277], [-1.594, 2.761, -2.277], [-3.188, 0.0, -0.32], [0.0, 0.0, -0.32], [-1.594, 2.761, -0.32], [0.0, 1.841, 0.32], [-1.594, -0.92, 0.32], [-3.188, 1.841, 0.32], [0.0, 1.841, 2.277], [-1.594, -0.92, 2.277], [-3.188, 1.841, 2.277], [-3.188, 0.0, 2.917], [0.0, 0.0, 2.917], [-1.594, 2.761, 2.917], [-3.185, 0.008, 4.873], [0.005, 0.004, 4.871], [-1.594, 2.765, 4.865], [-0.001, 1.848, 5.5], [-1.59, -0.919, 5.502], [-3.182, 1.849, 5.518], [-1.574, 2.779, 8.124], [-1.587, -0.92, 7.449], [-0.003, 1.854, 7.447], [-3.177, 1.857, 7.482], [-3.184, -0.006, 8.079], [-0.009, 0.02, 8.088], [-0.056, 0.047, 10.019], [-3.187, -0.058, 10.004], [-3.216, 1.825, 10.81], [-4.752, -0.926, 10.756], [-1.597, -0.88, 10.742], [-1.531, 2.804, 10.108], [-1.414, 2.832, 13.493], [-3.847, -1.348, 13.217], [-1.537, 0.058, 13.205], [-3.839, 1.501, 13.55], [-0.643, 4.105, 15.851], [-2.989, 2.719, 15.843], [-3.03, -0.044, 15.829], [-0.602, 1.306, 15.724], [-2.221, 1.4, 18.254], [0.138, 2.751, 18.265], [0.155, 5.519, 18.12], [-2.253, 4.172, 18.318]]}}], "notes_on_the_results": {"notes": ["the search could add or remove atoms at the chemical potentials given, as if from a reservoir, and the interface energy includes what that gained; had the two crystals been their only source, with pure elements left over, the same cells would give 1.19 J/m², or less if those elements reacted in turn"]}, "run_times": ["structure search with the learned potential PET-MAD (73 atoms): 361 s on 16 vCPUs (Intel Xeon).", "r²SCAN relaxation in our DFT code (73 atoms): 120 s on 16 vCPUs (AMD EPYC).", "r²SCAN single point in our DFT code (73 atoms): 421 s on 16 vCPUs (Intel Xeon)."]}